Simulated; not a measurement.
{"formula": "La(CN2)F", "space_group": "Cmcm", "property": "spin–orbit splittings at the band edges", "method": {"name": "r²SCAN with spin–orbit coupling", "program": "dft", "known_error": "In our tests on 11 semiconductors with no atom heavier than tellurium, r²SCAN's split-off energies were typically 5% under the measured ones (in Carrier and Wei, arXiv:cond-mat/0403409), while its gaps are usually too narrow, and its spin splittings have had only one test against measurement (Sakano et al., arXiv:1205.3005)."}, "notes": ["The bands, and so the gap, were made self-consistent with spin–orbit coupling, with no atom moved.", "The crystal has an inversion, which with time reversal keeps every level twofold, so no band's spins are split.", "Coordinates of k are in the reciprocal axes of the conventional cell.", "The remaining notes are on the crystal's structure and ground state.", "The gap in r²SCAN is typically 20 to 30% too narrow, by our tests."], "structure": {"cell": {"a": 3.876, "b": 8.735, "c": 7.841}, "sites": [["La", "4c", 0, 0.2774, 0.25], ["C", "4a", 0, 0, 0], ["N", "8f", 0, 0.1316, 0.5525], ["F", "4c", 0, 0.5822, 0.25]], "relaxed_in": "r²SCAN", "starting_structure": "a calculated one from the Materials Project"}, "values": {"r²SCAN_gap_without_the_coupling_eV": 3.12, "r²SCAN_gap_with_the_coupling_eV": 3.13, "valence_top_at": "zone-boundary point k = (0, 1, 0)", "conduction_bottom_at": "zone-boundary point k = (0, 1, 0)", "valence_spin_splitting_meV": 0, "valence_spin_splitting_coefficient_α_eV_Å": 0, "conduction_spin_splitting_meV": 0, "conduction_spin_splitting_coefficient_α_eV_Å": 0}, "ground_state": {"method": "r²SCAN", "program": "dft", "energy_above_hull_meV_per_atom": 0, "magnetic_order": "none"}, "notes_on_the_results": {"notes": ["Without the coupling, neither edge is a threefold level that lies clear of the other bands, so no split-off energy is given."]}, "run_times": {"this_property": ["r²SCAN+SOC single point with band energies (10 atoms, 80 k-points, with a search for the band edges): 18 s on 16 vCPUs (AMD EPYC)."]}}